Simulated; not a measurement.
{"formula": "NaTbS2", "space_group": "R-3m", "property": "dielectric response", "method": {"name": "r²SCAN perturbation theory, at 0 K", "program": "our DFT code", "known_error": "In our tests against measurements, in r²SCAN, electronic permittivities of main-group and closed-shell compounds were typically 4% too high (65 crystals), and static ones under 20 were 4% off (85, mostly measured at room temperature), but no tested crystal had 4f in the core without being an oxide."}, "notes": ["The indices and the reflectance, at normal incidence, hold well below the gap and above the vibrations, and the polarisability is by Clausius and Mossotti's relation. A single permittivity is a mean over directions, and the single index and the reflectance follow from the mean electronic permittivity. The principal indices are listed lowest first, and the birefringence is their spread.", "Tensors have x along a and y in the plane of a and b, and a Born tensor is that of the atom at its site's listed position, with a row for each direction of the field.", "The listed frequencies are harmonic, at Γ and transverse, with each degenerate set given once. Stability away from Γ wasn't calculated.", "The remaining notes are on the crystal's structure and ground state.", "Tb is calculated as trivalent, with its 4f electrons held in the core, so their moment and levels are left out. Its PAW file is pslibrary's, regenerated with an added f projector that was set by agreement with VASP.", "The gap in r²SCAN is usually too narrow, but the 4f levels that are left out, above all Pr's and Tb's, can really lie inside a wide gap, and make the real one narrower still."], "caution": "Some of these results are doubtful; see the notes after them.", "values": {"static_permittivity": 12.9, "electronic_permittivity": 4.83, "ionic_permittivity": 8.12, "refractive_index": 2.2, "principal_refractive_indices": [2.011, 2.285, 2.285], "birefringence": 0.274, "reflectance_below_the_gap": 0.14, "electronic_polarisability_Å3_per_formula_unit": 12.2, "static_permittivity_tensor": [[15.1, 0, 0], [0, 15.1, 0], [0, 0, 8.71]], "electronic_permittivity_tensor": [[5.22, 0, 0], [0, 5.22, 0], [0, 0, 4.04]], "born_charges_e": [{"site": "Na", "mean": 1.24, "tensor": [[1.06, 0, 0], [0, 1.06, 0], [0, 0, 1.59]]}, {"site": "Tb", "mean": 3.54, "tensor": [[4.28, 0, 0], [0, 4.28, 0], [0, 0, 2.06]]}, {"site": "S", "mean": -2.39, "tensor": [[-2.67, 0, 0], [0, -2.67, 0], [0, 0, -1.83]]}], "infrared_active_frequencies_cm-1": [119, 182, 184, 241], "permittivity_that_each_adds": [0.23, 1.12, 6.34, 0.44], "other_optical_frequencies_cm-1": [219, 278], "highest_polar_longitudinal_frequency_cm-1": 311}, "structure": {"cell": {"a": 3.99, "c": 19.867}, "sites": [["Na", "3a", 0, 0, 0], ["Tb", "3b", 0, 0, 0.5], ["S", "6c", 0, 0, 0.2431]], "relaxed_in": "r²SCAN", "starting_structure": "a calculated one from the Materials Project"}, "ground_state": {"method": "r²SCAN", "program": "our DFT code", "energy_above_hull_meV_per_atom": 0, "magnetic_order_without_4f_moments": "none"}, "notes_on_the_results": {"notes": ["The k-mesh may be coarse for the vibrations. It wasn't refined further, since a small error in their forces would change the static permittivity by under 4%.", "Of the 8.12 that the ions add to the mean permittivity, 6.34 comes from the vibration at 184 cm⁻¹ (kinetic energy 70% S, 15% Na and 15% Tb) and 1.12 from that at 182 cm⁻¹ (85% Na and 13% S). The lowest vibration that adds 0.1 or more is at 119 cm⁻¹ (75% Na and 21% Tb), and adds 0.23. The polar vibrations' mean frequency, weighted by what each adds and taken over inverse squares, is 183 cm⁻¹.", "The lowest optical vibration's kinetic energy is 75% Na and 21% Tb, and the highest one's 100% S.", "The structure's symmetry forbids piezoelectricity.", "The remaining notes are on the crystal's structure and ground state.", "Learned potentials relaxed some other structures of this formula and put them higher, and DFT didn't calculate them, so one may still be lower."]}, "run_times": {"this_property": ["Our DFT code, r²SCAN DFPT Γ-point phonons, permittivity and Born charges with their ground state (4 atoms, 108 k-points, 256-point k-mesh for the field's response in a reduced basis, 400-point k-mesh for the sum of the electric susceptibility): 1.7 min on 4 vCPUs (AMD EPYC)."]}}